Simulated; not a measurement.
{"formula": "Sc2Au4ZnSn", "space_group": "R-3m", "property": "Mössbauer parameters", "of": {"nucleus": "119Sn"}, "method": {"name": "r²SCAN", "program": "dft", "known_error": "In our tests its isomer shifts missed 27 measured ones by 0.12 mm/s on average, and its splittings were typically a quarter off, and too large for tin(II)."}, "notes": ["The parameters are for atoms at rest. Velocities are for the γ ray of 23.87 keV. The splitting has the sign of eQVzz, for the excited level's tabulated quadrupole moment Q of −132 mb (Stone, IAEA, INDC(NDS)-0833, 2021).", "The isomer shift is against CaSnO₃ or SnO₂, from the density at the nucleus by a straight line that is fitted to the measured shifts of 27 sites. How well it ranks similar crystals hasn't been tested.", "Spin–orbit coupling is left out, which can move the gradients at and beside Au and Sn. In our tests it moved some heavy elements' by next to nothing, and Bi's in Bi₂Se₃ by over half."], "values": {"sites": {"Sn": {"isomer_shift_mm_per_s": 1.8, "quadrupole_splitting_mm_per_s": -0.18, "Vzz_1e21_V_per_m2": 2.2, "asymmetry": 0, "Vzz_axis": "along c (towards a neighbouring Au)"}}}, "structure": {"cell": {"a": 4.693, "c": 23.228}, "sites": [["Sc", "6c", 0, 0, 0.2483], ["Au", "6c", 0, 0, 0.1164], ["Au", "6c", 0, 0, 0.3675], ["Zn", "3a", 0, 0, 0], ["Sn", "3b", 0, 0, 0.5]], "relaxed_in": "r²SCAN", "starting_structure": "a calculated one from the Alexandria database"}, "ground_state": {"method": "r²SCAN", "program": "dft", "energy_above_hull_meV_per_atom": 81, "magnetic_order": "none"}, "notes_on_the_results": {"notes": ["By Löwdin's projections, Sn's valence shell holds 1.56 s and 3.35 p electrons, of which the p orbital along the axis of Vzz holds 1.11 electrons, and the two across it 1.12 each on average. These counts move charge from anions to cations, so they compare only between sites with like neighbours, and to about 0.03 electron. In our tests an imbalance of under 0.2 electron followed the gradient poorly. In a few test crystals an s electron was worth about +3.6 mm/s of shift, and a p electron −0.4."]}, "run_times": {"this_property": ["r²SCAN single point with electric field gradients, 2 runs (8 atoms): 10 s (1,372 k-points) and 16 s (2,916 k-points) on 16 vCPUs (AMD EPYC).", "r²SCAN single point (8 atoms, 784 k-points): 29 s on 4 vCPUs (AMD EPYC).", "Together these used 8.9 vCPU-minutes."]}}